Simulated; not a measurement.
{"formula": "La2O2S", "space_group": "P-3m1", "property": "the band gap in LAK, TASK, mTASK or HLE17, semilocal stand-ins for a hybrid", "method": {"name": "a meta-GGA made for gaps, starting from the crystal as relaxed in r²SCAN", "program": "VASP 6.6.1", "settings": {"functional": "LAK"}, "run_in": "LAK", "in_general": "Each meta-GGA is self-consistent on the ground state's structure and magnetic order, without spin–orbit coupling. In our tests against measured gaps, mean errors for s–p semiconductors and wide-gap insulators were: TASK +0.1 and −0.5 eV, mTASK +0.4 and +0.5, LAK −0.2 and −2.4, HLE17 −0.3 and −1.7, and r²SCAN −0.6 and −2.5. All were low for oxides with empty d shells, and TASK averaged −0.7 in oxides and fluorides. VASP gives the levels, and our own scripts find the band edges. Any check in GPAW calls Libxc through a wrapper of our own for LAK and HLE17, and makes some of its PAW files afresh."}, "values": {"band_gap_in_LAK_in_eV": 3.54, "excess_of_the_least_direct_gap_over_the_band_gap_in_LAK_in_eV": 0.26}, "structure": {"cell": {"a": 4.059, "c": 6.963}, "sites": [["La", "2d", "1/3", "2/3", 0.2807], ["O", "2d", "1/3", "2/3", 0.6277], ["S", "1a", 0, 0, 0]], "relaxed_in": "r²SCAN", "starting_structure": "a measured one from the Crystallography Open Database"}, "notes_on_the_results": {"notes": ["Band gap in LAK, by VASP, on the structure that r²SCAN gave: 3.54 eV, indirect, from A to K. The least direct gap is 3.80 eV, at Γ.", "Band gap in r²SCAN itself, by our DFT code in the ground state: 3.38 eV, indirect, from A to K."]}, "run_times": {"this_calculation": ["VASP, LAK ground state and band-edge search (5 atoms, 144 k-points): 77 s on 16 vCPUs (AMD EPYC)."]}}